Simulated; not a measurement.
{"formula": "C10H26O6P2Sn", "space_group": "P-1", "property": "electric field gradients and quadrupole couplings", "method": {"name": "r²SCAN+rVV10", "program": "dft", "known_error": "In our tests on 74 crystals, 83 quadrupole couplings of various elements lay typically 10% from the measured ones, and within 25% four times in five, though small ones can be far off."}, "notes": ["The gradients are for atoms at rest. Vzz is the tensor's principal value of largest size. A coupling is the size of eQVzz/h, for the isotope's tabulated quadrupole moment Q (Stone, IAEA, INDC(NDS)-0833, 2021). A site's number counts its element's sites in the structure's order.", "Spin–orbit coupling is left out, which can move the gradients at and beside Sn. In our tests it moved some heavy elements' by next to nothing, and Bi's in Bi₂Se₃ by over half.", "Our tests had no ²H. Where water or a CH₃, NH₃ or NH₄ group turns, a measured coupling is an average, and can be far smaller.", "The remaining notes are on the crystal's structure and ground state.", "The gap in r²SCAN+rVV10 is typically 20 to 30% too narrow, by our tests."], "values": {"sites": {"Sn": {"Vzz_1e21_V_per_m2": -57.0, "asymmetry": 0.03}, "H1": {"Vzz_1e21_V_per_m2": 2.8, "asymmetry": 0.05, "isotope": "2H", "quadrupole_coupling_size_MHz": 0.193, "highest_NQR_line_MHz": 0.147}, "H2": {"Vzz_1e21_V_per_m2": 2.71, "asymmetry": 0.02, "isotope": "2H", "quadrupole_coupling_size_MHz": 0.187, "highest_NQR_line_MHz": 0.141}, "H3": {"Vzz_1e21_V_per_m2": 2.8, "asymmetry": 0.02, "isotope": "2H", "quadrupole_coupling_size_MHz": 0.193, "highest_NQR_line_MHz": 0.146}, "H4": {"Vzz_1e21_V_per_m2": 2.74, "asymmetry": 0.03, "isotope": "2H", "quadrupole_coupling_size_MHz": 0.189, "highest_NQR_line_MHz": 0.143}, "H5": {"Vzz_1e21_V_per_m2": 2.75, "asymmetry": 0.03, "isotope": "2H", "quadrupole_coupling_size_MHz": 0.19, "highest_NQR_line_MHz": 0.144}, "H6": {"Vzz_1e21_V_per_m2": 2.84, "asymmetry": 0.02, "isotope": "2H", "quadrupole_coupling_size_MHz": 0.196, "highest_NQR_line_MHz": 0.149}, "H7": {"Vzz_1e21_V_per_m2": 2.82, "asymmetry": 0.02, "isotope": "2H", "quadrupole_coupling_size_MHz": 0.195, "highest_NQR_line_MHz": 0.147}, "H8": {"Vzz_1e21_V_per_m2": 1.7, "asymmetry": 0.03, "isotope": "2H", "quadrupole_coupling_size_MHz": 0.117, "highest_NQR_line_MHz": 0.089}, "H9": {"Vzz_1e21_V_per_m2": 2.69, "asymmetry": 0.09, "isotope": "2H", "quadrupole_coupling_size_MHz": 0.186, "highest_NQR_line_MHz": 0.143}, "H10": {"Vzz_1e21_V_per_m2": 2.73, "asymmetry": 0.03, "isotope": "2H", "quadrupole_coupling_size_MHz": 0.189, "highest_NQR_line_MHz": 0.143}, "H11": {"Vzz_1e21_V_per_m2": 2.73, "asymmetry": 0.02, "isotope": "2H", "quadrupole_coupling_size_MHz": 0.189, "highest_NQR_line_MHz": 0.142}, "H12": {"Vzz_1e21_V_per_m2": 2.79, "asymmetry": 0.09, "isotope": "2H", "quadrupole_coupling_size_MHz": 0.193, "highest_NQR_line_MHz": 0.149}, "H13": {"Vzz_1e21_V_per_m2": 2.64, "asymmetry": 0.1, "isotope": "2H", "quadrupole_coupling_size_MHz": 0.182, "highest_NQR_line_MHz": 0.141}, "C1": {"Vzz_1e21_V_per_m2": 0.64, "asymmetry": 0.79}, "C2": {"Vzz_1e21_V_per_m2": 0.47, "asymmetry": 0.7}, "C3": {"Vzz_1e21_V_per_m2": -0.46, "asymmetry": 0.69}, "C4": {"Vzz_1e21_V_per_m2": -0.34, "asymmetry": 0.29}, "C5": {"Vzz_1e21_V_per_m2": 5.04, "asymmetry": 0.03}, "P": {"Vzz_1e21_V_per_m2": 4.1, "asymmetry": 0.19}, "O1": {"Vzz_1e21_V_per_m2": 9.07, "asymmetry": 0.11, "Vzz_axis": "towards a neighbouring P", "isotope": "17O", "quadrupole_coupling_size_MHz": 5.62, "highest_NQR_line_MHz": 1.68}, "O2": {"Vzz_1e21_V_per_m2": 8.2, "asymmetry": 0.18, "Vzz_axis": "towards a neighbouring P", "isotope": "17O", "quadrupole_coupling_size_MHz": 5.08, "highest_NQR_line_MHz": 1.51}, "O3": {"Vzz_1e21_V_per_m2": 15.7, "asymmetry": 0.59, "Vzz_axis": "at 20° to its shortest bond (to C)", "isotope": "17O", "quadrupole_coupling_size_MHz": 9.7, "highest_NQR_line_MHz": 2.74}}}, "structure": {"cell": {"a": 5.099, "b": 7.532, "c": 11.158, "alpha": 85.82, "beta": 81.85, "gamma": 72.85}, "sites": [["Sn", "1a", 0, 0, 0], ["H", "2i", 0.0643, 0.287, 0.8661], ["H", "2i", 0.0689, 0.3851, 0.6545], ["H", "2i", 0.1474, 0.7504, 0.4943], ["H", "2i", 0.1542, 0.8665, 0.2731], ["H", "2i", 0.1652, 0.9663, 0.6951], ["H", "2i", 0.1333, 0.3265, 0.4344], ["H", "2i", 0.1768, 0.088, 0.4644], ["H", "2i", 0.1887, 0.4576, 0.0462], ["H", "2i", 0.2399, 0.619, 0.7741], ["H", "2i", 0.3722, 0.1031, 0.8416], ["H", "2i", 0.3841, 0.2146, 0.6171], ["H", "2i", 0.5101, 0.5071, 0.6608], ["H", "2i", 0.4891, 0.5809, 0.1865], ["C", "2i", 0.0696, 0.1106, 0.7215], ["C", "2i", 0.0764, 0.226, 0.5005], ["C", "2i", 0.1475, 0.1402, 0.8435], ["C", "2i", 0.1588, 0.242, 0.6242], ["C", "2i", 0.4594, 0.5446, 0.7555], ["P", "2i", 0.3473, 0.2892, 0.094], ["O", "2i", 0.1869, 0.1488, 0.1113], ["O", "2i", 0.3778, 0.7588, 0.9855], ["O", "2i", 0.377, 0.3349, 0.2269]], "relaxed_in": "r²SCAN+rVV10", "starting_structure": "a measured one from the Crystallography Open Database"}, "ground_state": {"method": "r²SCAN+rVV10", "program": "dft", "energy_above_hull_meV_per_atom": 101, "magnetic_order": "none"}, "notes_on_the_results": {"notes": ["By Löwdin's projections, O1's p orbital along the axis of Vzz holds 1.53 electrons, and the two across it 1.78 each on average; O2's p orbital along the axis of Vzz holds 1.54 electrons, and the two across it 1.78 each on average; O3's p orbital along the axis of Vzz holds 1.34 electrons, and the two across it 1.78 each on average. These counts move charge from anions to cations, so they compare only between sites with like neighbours, and to about 0.03 electron. In our tests such counts followed large changes of a gradient, but not always those of about 10%."]}, "run_times": {"this_property": ["r²SCAN+rVV10 single point with electric field gradients (45 atoms, 112 k-points): 19 s on 16 vCPUs (AMD EPYC).", "r²SCAN+rVV10 single point (45 atoms, 112 k-points): 29 s on 16 vCPUs (AMD EPYC).", "Together these used 13 vCPU-minutes."]}}